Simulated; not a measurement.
{"formula": "ScZr2Pd3", "space_group": "P4/mmm", "property": "electric field gradients and quadrupole couplings", "method": {"name": "r²SCAN", "program": "our DFT code", "known_error": "In our tests on 74 crystals, none a known magnet or with a U, 83 quadrupole couplings lay typically 10% from the measured ones, but small ones can be far off, and in four salts with nearly degenerate d orbitals Fe's Mössbauer splittings were mostly 1.6 to 3 times too large."}, "notes": ["The gradients are for atoms at rest. Vzz is the tensor's principal value of largest size. A coupling is the size of eQVzz/h, for the isotope's tabulated quadrupole moment Q (Stone, IAEA, INDC(NDS)-0833, 2021). A site's number counts its element's sites in the structure's order.", "The gradients are those of the magnetic state, whose order, uneven filling of the orbitals or slight distortion can give a site a gradient or an asymmetry that the structure's symmetry forbids. Where it makes a site's atoms differ, the largest is given. An NQR line leaves out the hyperfine field of that order, which would split it."], "caution": "Some of these results are doubtful; see the notes after them.", "structure": {"cell": {"a": 3.253, "c": 10.384}, "sites": [["Sc", "1a", 0, 0, 0], ["Zr", "2g", 0, 0, 0.3307], ["Pd", "1d", 0.5, 0.5, 0.5], ["Pd", "2h", 0.5, 0.5, 0.1587]], "relaxed_in": "r²SCAN", "starting_structure": "a calculated one from the Alexandria database"}, "values": {"sites": {"Sc": {"Vzz_1e21_V_per_m2": -0.08, "asymmetry": 0.0, "Vzz_axis": "along c", "isotope": "45Sc", "quadrupole_coupling_size_MHz": 0.419, "highest_NQR_line_MHz": 0.09}, "Zr": {"Vzz_1e21_V_per_m2": -0.33, "asymmetry": 0.0, "isotope": "91Zr", "quadrupole_coupling_size_MHz": 1.42, "highest_NQR_line_MHz": 0.426}, "Pd1": {"Vzz_1e21_V_per_m2": 1.98, "asymmetry": 0.0, "isotope": "105Pd", "quadrupole_coupling_size_MHz": 31.6, "highest_NQR_line_MHz": 9.47}, "Pd2": {"Vzz_1e21_V_per_m2": 0.44, "asymmetry": 0.0, "isotope": "105Pd", "quadrupole_coupling_size_MHz": 7.02, "highest_NQR_line_MHz": 2.11}}}, "ground_state": {"method": "r²SCAN", "program": "our DFT code", "energy_above_hull_meV_per_atom": 71, "magnetic_order": "antiferromagnetic", "kind_of_order_is_decided_in_this_method": false}, "notes_on_the_results": {"notes": ["At Sc, a coarser mesh of k-points changes the gradient by 34%.", "The gradient at Pd1 and Pd2 is what is left of large parts that cancel. In our repeats of gradients over 0.3 × 10²¹ V/m² that passed our other checks, our DFT code's and VASP's sizes differed by over a quarter at 3 of 36 sites of Pd and 12 of 55 of Pt.", "At Zr, Pd1 and Pd2, a coarser mesh of k-points may change the gradient by up to a quarter, or by 0.04 × 10²¹ V/m² where it is small.", "The remaining notes are on the crystal's structure and ground state.", "The magnetic order is undecided, since the lowest states are too close to rank with confidence. DFT often gives a metal weak moments that the real one lacks, so this one's may not be real."]}, "run_times": {"this_property": ["Our DFT code, r²SCAN single point with electric field gradients, 2 runs (6 atoms, spin-polarised): 63 s (1,734 k-points) and 2.8 min (3,610 k-points) on 16 vCPUs."]}}